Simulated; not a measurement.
{"formula": "MgHfZrZn", "space_group": "P4mm", "property": "magnetic ground state among collinear orders", "method": {"name": "r²SCAN", "program": "dft", "known_error": "On metals with no moment on V to Ni or in an f shell in our tests, it told rightly whether a magnet has a net moment or is an antiferromagnet in 4 of 7, gave moments to 7 of 18 that have no magnetic order, and made weak magnets' moments several times too large. Its competing phases and elements may have used any of our builds. Put on one zero, their energies agreed within 0.13 meV per atom in nine of ten, but about one magnetic run in fifty ended in another state."}, "notes": ["The moments are spins alone, and a site's is that within a sphere whose radius is about 0.4 of its atom's shortest bond.", "The values with spin–orbit coupling rest on a further run, with no atom moved and the spins started along c. All the others leave it out.", "The polarisation is averaged over about 0.1 eV."], "caution": "Some of these results are doubtful; see the notes after them.", "structure": {"cell": {"a": 3.131, "c": 8.232}, "sites": [["Mg", "1a", 0, 0, 0], ["Hf", "1b", 0.5, 0.5, 0.287], ["Zr", "1a", 0, 0, 0.5565], ["Zn", "1b", 0.5, 0.5, 0.7914]], "relaxed_in": "r²SCAN", "starting_structure": "a calculated one from the Alexandria database"}, "values": {"magnetic_order": "ferromagnetic", "kind_of_order_is_decided_in_this_method": false, "net_moment_μB_per_formula_unit": 0.15, "magnetisation_T": 0.022, "site_moments_μB": {"Hf": 0.04, "Zr": 0.05}, "spin_polarisation_at_fermi_level_percent": 17, "with_spin_orbit": {"net_spin_moment_μB_per_formula_unit": 0.16}, "without_it_on_the_same_k_points": {"net_spin_moment_μB_per_formula_unit": 0.16}, "list_of_orders": [{"order": "parallel spins", "energy_meV_per_magnetic_atom": -2.2}, {"order": "no moments", "energy_meV_per_magnetic_atom": 0}]}, "ground_state": {"method": "r²SCAN", "program": "dft", "energy_above_hull_meV_per_atom": 66}, "notes_on_the_results": {"notes": ["By their coarse meshes of k-points, the list's energies can be several meV off.", "The magnetic order is undecided, since the lowest states are too close to rank with confidence. The values are for one of them. DFT often gives a metal weak moments that the real one lacks, so this one's may not be real.", "This is the lowest state found from seven collinear starts. The list's distances and energies, per Hf or Zr atom, are from rougher runs with fewer k-points, on the structure relaxed from parallel spins. With the two compared states relaxed and with the full k-points, the best other state lies 0.3 meV per Hf or Zr atom higher."]}}